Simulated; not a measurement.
{"formula": "Ga4As3N", "space_group": "P-43m", "property": "vacancy", "of": {"defect": "Ga vacancy", "charge": 0}, "method": {"name": "r²SCAN supercell, relaxed in a fixed cell", "program": "dft", "known_error": "In 25 pure metals the vacancy's energy was 0.3 eV from the measured one on average and up to 1.1 eV off; no alloy or metallic compound was checked, and of magnetic compounds only two oxides, whose O vacancies were 0.3 and 0.9 eV too high."}, "notes": ["It is in a supercell of 48 atoms that repeats every 9.3 Å.", "Its cell was run without spin, so no moment was looked for.", "In the compound the chemical potential of Ga is at most its element's, and wherever it is lower, the vacancy costs less by as much."], "caution": "The crystal's structure or ground state is in some doubt; see the notes after the results.", "values": {"formation_energy_with_its_atom_put_in_its_element_eV": 2.69, "the_same_with_no_atom_moved_eV": 3.67, "element_as": "α-Ga (space group Cmce)", "change_of_net_moment_muB": null}, "structure": {"cell": {"a": 5.374}, "sites": [["Ga", "4e", 0.2226, 0.2226, 0.2226], ["As", "3c", 0, 0.5, 0.5], ["N", "1a", 0, 0, 0]], "relaxed_in": "r²SCAN", "starting_structure": "an ordered model of a disordered alloy, made by putting other elements into a structure from the Materials Project or the Crystallography Open Database and relaxing it with the learned potential PET-OMat"}, "ground_state": {"method": "r²SCAN", "program": "dft", "energy_above_hull_meV_per_atom": 221, "magnetic_order": "none"}, "notes_on_the_results": {"notes": ["Relaxing moves the nearest atoms: 1 N by 0.41 Å outwards; 3 As by 0.17 to 0.32 Å inwards. The distances that shorten by 0.4 Å or more, to under 3.6 Å, are 2 As–As from 3.80 to 3.24 Å.", "The final run's finer k-points raised the vacancy's energy by 0.08 eV, which is included. A learned potential (PET-OMat) gave DFT its first guess. It also pushed the atoms around this vacancy to look for other minima, and the lowest that it reached in that way led DFT to a higher form. From the undistorted crystal, DFT reached the same energy. Also relaxed: the same site from a pushed guess, 0.40 eV higher (its largest move is As's 2.19 Å and its shortest new contact is As–N at 2.06 Å). That comparison is only on the relaxation's coarser k-points.", "The remaining notes are on the crystal's structure and ground state.", "The ground state's bands, in r²SCAN, touch or overlap only slightly, and that functional can close a real gap."]}, "run_times": {"this_property": ["The learned potential PET-OMat, relaxations of a supercell with a vacancy (47 atoms, 1 defect position): 60 s on 16 vCPUs (AMD EPYC).", "r²SCAN relaxation in a fixed cell, 4 runs (18 k-points): from 66 s (47 atoms, 5 steps) to 1.9 min (47 atoms, 10 steps) on 16 vCPUs (AMD EPYC), summing to 5.3 min.", "r²SCAN single point, 3 runs: from 33 s (47 atoms, 18 k-points) to 5.6 min (47 atoms, 192 k-points) on 16 vCPUs (AMD EPYC), summing to 6.7 min.", "r²SCAN single point (8 atoms, 108 k-points): 6 s on 4 vCPUs (AMD EPYC).", "Together these used 3.5 vCPU-hours.", "Its runs, timed or not, include those on the perfect crystal, but not any shared ones behind its element's energy."]}}